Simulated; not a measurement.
{"formula": "SrRh2B2", "space_group": "Fddd", "property": "Seebeck coefficient against doping and temperature", "of": {"carriers": "electrons"}, "method": {"name": "Boltzmann equation at a constant relaxation time, on HSE06's bands with spin–orbit coupling, as our own script fitted them to its levels and r²SCAN's", "program": "The DFT code and BoltzTraP2 26.3.1", "known_error": "In our tests on five undoped semimetals at 300 K, it had the wrong sign in two, and missed the measured coefficients by 8 to 79 μV/K, while it gave another, Fe₂VAl, a false gap of about 1 eV. In later tests with the DFT code on ScAs and WSi₂, whose bands overlap by over 1 eV, it had the right signs, and missed their small coefficients by up to 7 μV/K. Our only test on a doped crystal whose bands overlap by over 0.1 eV in r²SCAN was Cu₃SbSe₄, which is really a semiconductor, and there it missed measured coefficients by up to 370 μV/K."}, "notes": ["BoltzTraP2 interpolated the bands from 839 k-points that symmetry leaves distinct, and misses further points near the edges by about 7 meV.", "Each mass is that of one parabolic band with as many electrons and the same conductivity or Seebeck coefficient. Those are of the electrons alone, and count the undoped crystal's own among them.", "The values without an axis are for grains of all orientations side by side.", "While one sign of carrier conducts, the coefficient depends on how the relaxation time changes with energy, and not on its length. The second set of values has scattering in proportion to the density of states, which in doped crystals missed measurements by more, nearly always falling short, and sometimes had the wrong sign. Among undoped semimetals it had the measured sign in CoSi, NbP, NbAs, TaAs and ScAs, but on r²SCAN's bands not in Fe₂VAl.", "Doping only moves the Fermi level in the static crystal's bands, which is crude at 10²¹ per cm³. Phonon drag and polarons are left out, and whether the crystal can be so doped or so heated isn't calculated."], "caution": "Some of these results are doubtful; see the notes after them.", "values": {"net_doping_per_cm3": [1e+18, 1e+19, 1e+20, 1e+21], "seebeck_coefficient_microvolt_per_K": {"300 K": [8, 8, 7, -7], "600 K": [14, 14, 12, -15], "900 K": [18, 18, 15, -18]}, "seebeck_coefficient_with_scattering_by_density_of_states_microvolt_per_K": {"300 K": [-4, -4, -5, -20], "600 K": [-5, -5, -7, -22], "900 K": [-1, -1, -3, -16]}, "seebeck_coefficient_by_axis_microvolt_per_K": {"a": {"300 K": [-12, -12, -11, -12], "600 K": [-25, -25, -24, -28], "900 K": [-36, -36, -37, -43]}, "b": {"300 K": [17, 17, 17, 2], "600 K": [33, 33, 31, 4], "900 K": [45, 45, 42, 11]}, "c": {"300 K": [49, 49, 47, -9], "600 K": [79, 79, 75, -3], "900 K": [93, 93, 89, 11]}}, "conductivity_over_relaxation_time_1e18_per_ohm_m_s": {"300 K": [78, 78, 77, 75], "600 K": [81, 81, 80, 80], "900 K": [87, 87, 87, 88]}, "conductivity_over_relaxation_time_by_axis_1e18_per_ohm_m_s": {"a": {"300 K": [110, 110, 110, 130], "600 K": [110, 110, 110, 140], "900 K": [110, 110, 120, 140]}, "b": {"300 K": [88, 87, 85, 72], "600 K": [91, 91, 89, 78], "900 K": [99, 98, 97, 85]}, "c": {"300 K": [34, 34, 32, 22], "600 K": [40, 40, 38, 28], "900 K": [49, 48, 46, 36]}}, "undoped_seebeck_coefficient_microvolt_per_K": {"300 K": 8, "600 K": 14, "900 K": 18}, "undoped_seebeck_coefficient_with_scattering_by_density_of_states_microvolt_per_K": {"300 K": -4, "600 K": -5, "900 K": -1}, "undoped_seebeck_coefficient_by_axis_microvolt_per_K": {"a": {"300 K": -12, "600 K": -25, "900 K": -36}, "b": {"300 K": 17, "600 K": 33, "900 K": 45}, "c": {"300 K": 49, "600 K": 79, "900 K": 93}}, "undoped_conductivity_over_relaxation_time_1e18_per_ohm_m_s": {"300 K": 78, "600 K": 81, "900 K": 87}, "undoped_conductivity_over_relaxation_time_by_axis_1e18_per_ohm_m_s": {"a": {"300 K": 110, "600 K": 110, "900 K": 110}, "b": {"300 K": 88, "600 K": 91, "900 K": 99}, "c": {"300 K": 34, "600 K": 40, "900 K": 49}}, "undoped_carriers_of_each_sign_per_cm3": {"300 K": 5e+20, "600 K": 5.7e+20, "900 K": 6.7e+20}, "fermi_level_above_the_conduction_band_bottom_eV": {"300 K": [0.22, 0.22, 0.23, 0.34], "600 K": [0.23, 0.23, 0.24, 0.35], "900 K": [0.23, 0.23, 0.24, 0.35]}, "conductivity_mass_in_electron_masses": {"300 K": [0.39, 0.39, 0.4, 0.46], "600 K": [0.42, 0.42, 0.42, 0.48], "900 K": [0.45, 0.45, 0.46, 0.51]}, "seebeck_mass_in_electron_masses": {"300 K": [0.97, 0.97, 0.97, 1.0], "600 K": [0.99, 0.99, 0.99, 1.0], "900 K": [1.0, 1.0, 1.0, 1.1]}, "highest_power_factor_over_relaxation_time_1e10_W_per_m_K2_s": {"300 K": 0.36, "600 K": 1.7, "900 K": 2.9}, "doping_at_that_power_factor_per_cm3": {"300 K": 1e+21, "600 K": 1e+21, "900 K": 1e+21}, "seebeck_coefficient_at_that_power_factor_microvolt_per_K": {"300 K": -7, "600 K": -15, "900 K": -18}, "overlap_of_these_bands_eV": 0.39}, "structure": {"origin_choice": 2, "cell": {"a": 6.033, "b": 9.398, "c": 10.639}, "sites": [["Sr", "8a", 0.125, 0.125, 0.125], ["Rh", "16g", 0.125, 0.125, 0.4943], ["B", "16f", 0.125, 0.4533, 0.125]], "relaxed_in": "r²SCAN", "starting_structure": "a measured one from the Crystallography Open Database"}, "ground_state": {"method": "r²SCAN", "program": "dft", "energy_above_hull_meV_per_atom": 0, "magnetic_order": "none"}, "notes_on_the_results": {"notes": ["The bands are r²SCAN's, corrected by a fit to HSE06's own levels at 60 k-points. Near the edges the fit misses a point that is left out of it by about 14 meV, on average.", "The bands have an overlap of 0.39 eV, against an overlap of 0.44 eV in r²SCAN with spin–orbit coupling. A narrow gap or an overlap can change much with the method, and these results with it. HSE06 was made self-consistent on a thin k-mesh, which can widen a narrow gap by about 0.05 eV.", "Within 0.3 eV of their bottom, the conduction bands have minima at a point near k = (0, 0, 0.81) (2 valleys) and at Γ (one valley, 0.01 eV higher). Here k is in the reciprocal axes of the conventional cell. Near the conduction band's bottom the fit misses one of HSE06's own levels by 39 meV, so a valley there may be only the fit's, and the electrons' masses and coefficients may be well off. Valleys with a barrier of under 15 meV between them count as one.", "If the real crystal has a gap, even HSE06 may leave it too narrow or closed, since the structure was relaxed without one, which can move the bonds that set it.", "The undoped crystal's own electrons and holes change the coefficient by 10 μV/K or more up to 10²¹ per cm³ at 300 K, up to 10²¹ at 600 K and up to 10²¹ at 900 K, and the second set's often at heavier doping and lower temperature too. Those values, of which some even have their sign reversed, hang on the overlap, and on giving electrons and holes the same relaxation time.", "The undoped values hang on the overlap, and the coefficient above all on the assumption that electrons and holes have the same relaxation time. At 300, 600 and 900 K the two sets disagree even in its sign, so the bands alone don't settle it.", "The highest power factor is sought among the dopings of 10¹⁷ to 10²¹ per cm³ that give the coefficient the carriers' own sign, and leave the Fermi level within 0.5 eV of the overlap. At 300, 600 and 900 K it is still rising at one of those limits. At 300, 600 and 900 K its coefficient is under 100 μV/K in size, so the carriers' own conduction of heat would leave a poor thermoelectric.", "The remaining notes are on the crystal's structure and ground state.", "Learned potentials relaxed some other structures of this formula and put them higher, and DFT didn't calculate them, so one may still be lower."]}, "run_times": {"this_property": ["r²SCAN+SOC single point with band energies, 12 runs (10 atoms, 360 k-points): from 14 s (bands at 8 k-points) to 40 s (bands at 131 k-points) on 16 vCPUs (AMD EPYC), summing to 5.2 min.", "Gaussian-process model of a hybrid's correction to the bands, 4 runs: 1 to 3 s each on 4 vCPUs (AMD EPYC), summing to 8 s.", "HSE06+SOC single point with band energies, 3 runs (10 atoms, 3×3×3 k-mesh, light settings): from 4.5 min (bands at 16 k-points) to 6.1 min (bands at 20 k-points) on 16 vCPUs (AMD EPYC), summing to 15 min.", "BoltzTraP2, band interpolation and Boltzmann transport (10 atoms, 7 bands, 839 irreducible k-points): 29 s on 4 vCPUs (AMD EPYC).", "BoltzTraP2, band interpolation and search for valleys (10 atoms, 7 bands, 839 irreducible k-points): 26 s on 4 vCPUs (AMD EPYC).", "Together these used 5.5 vCPU-hours."]}}